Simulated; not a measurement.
{"formula": "Li10PbSi2O10", "space_group": "C2/m", "property": "orbital make-up of the electronic states", "method": {"name": "r²SCAN, with Löwdin's projections of the states", "program": "our DFT code", "known_error": "In our tests on 61 crystals, our DFT code and VASP agreed within 0.05 eV on a centre and 1 point on a share nine times in ten, but another choice of orbitals often changes a share by 10 to 60% of itself, and typically moves a centre by 0.1 eV, or by 0.3 for an early metal's d and 0.7 for a metal's p."}, "notes": ["Our DFT code projects the states on free atoms' orbitals, made orthogonal by Löwdin's method, and our own script averages over energy, so counts and shares are approximate.", "A shell's centre is the mean energy of the middle 80% of its filled states, over all its element's atoms, and its marks are the means around their 10% and 90% points. Its count includes its share of the bonds, so a formally empty shell has one too.", "What a shell has below the lowest energy that is counted, as in the 2s bands of N, O and F, is left out, so its count can be short.", "Energies are from the valence-band top, and states are counted down to −12 eV, or −17 for Pb 6s. A shell may have gaps between its marks, so its centre is a mean and needn't be a level. Weight in a distant band can pull a mark far out, and the centre too.", "The shares of the highest filled and the lowest empty state are means over any states that are degenerate with them. Those within 0.3 eV can differ, since a flatter band nearby can outweigh that state.", "The rest of the states lies in shells that aren't named, such as most elements' outer s, or in no orbital, as between the atoms. Most metals' empty p shells aren't projected on, so their neighbours' counts and shares take in part of that weight.", "These states are calculated without spin–orbit coupling, which would split Pb 6p.", "The remaining notes are on the crystal's structure and ground state.", "The gap in r²SCAN is typically 20 to 30% too narrow, by our tests.", "With spin–orbit coupling a gap in r²SCAN is usually too narrow, so it needn't be nearer the real one than the gap without."], "values": {"filled_shells": {"Pb 6s": {"electrons_per_atom": 1.6, "centre_eV": -5.88, "lower_mark_eV": -7.5, "upper_mark_eV": -0.4}, "Pb 6p": {"electrons_per_atom": 1.2, "centre_eV": -2.48, "lower_mark_eV": -4.3, "upper_mark_eV": -0.5}, "Si 3p": {"electrons_per_atom": 0.9, "centre_eV": -4.1, "lower_mark_eV": -4.7, "upper_mark_eV": -2.8}, "O 2p": {"electrons_per_atom": 5.3, "centre_eV": -2.35, "lower_mark_eV": -4.8, "upper_mark_eV": -0.9}}, "shares_within_0.3_eV_of_the_valence_band_top_percent": {"O 2p": 63, "Pb 6s": 21, "Pb 6p": 13, "the rest": 4}, "shares_within_0.3_eV_of_the_conduction_band_bottom_percent": {"Pb 6p": 65, "O 2p": 12, "the rest": 23}, "shares_of_the_highest_filled_state_percent": {"O 2p": 61, "Pb 6s": 21, "Pb 6p": 15, "the rest": 4}, "shares_of_the_lowest_empty_state_percent": {"Pb 6p": 63, "O 2p": 10, "Si 3p": 1, "the rest": 26}}, "structure": {"cell": {"a": 29.727, "b": 6.039, "c": 5.116, "beta": 99.46}, "sites": [["Li", "4i", 0.0078, 0, 0.7602], ["Li", "4i", 0.1761, 0, 0.4298], ["Li", "4i", 0.2298, 0, 0.1358], ["Li", "4i", 0.368, 0, 0.5137], ["Li", "8j", 0.0641, 0.214, 0.2298], ["Li", "8j", 0.1318, 0.2801, 0.0376], ["Li", "8j", 0.1949, 0.2586, 0.793], ["Pb", "4i", 0.461, 0, 0.2118], ["Si", "4i", 0.1005, 0, 0.6956], ["Si", "4i", 0.2807, 0, 0.6882], ["O", "4g", 0, 0.2501, 0], ["O", "4i", 0.0506, 0, 0.5031], ["O", "4i", 0.0946, 0, 0.01], ["O", "4i", 0.2277, 0, 0.739], ["O", "4i", 0.2856, 0, 0.3762], ["O", "4i", 0.4082, 0, 0.8566], ["O", "8j", 0.1298, 0.2186, 0.6437], ["O", "8j", 0.1937, 0.2741, 0.1756]], "relaxed_in": "r²SCAN", "starting_structure": "a calculated one from the Materials Project"}, "ground_state": {"method": "r²SCAN", "program": "our DFT code", "energy_above_hull_meV_per_atom": 2, "magnetic_order": "none"}, "run_times": {"this_property": ["Our DFT code, r²SCAN single point with density of states (46 atoms, 5×5×5 k-mesh, 1,100-point k-mesh for the density of states): 3.1 min on 16 vCPUs (AMD EPYC)."]}}